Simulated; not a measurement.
{"series": "CHCHO* + O* → CHCO* + OH*, on the clean faces of conductors", "what_changes": "the face", "about": "These values are gathered from the members' own records, and the series may have further members that aren't given here. A pair of members is compared in the methods that have both. The methods disagree on it if two put it in opposite orders, each by more than any stated margin, and it's otherwise too close to tell if one is within that margin. Signs are counted likewise. A percentage is null where the mean size is within the margin. Agreement between methods doesn't show that they're right.", "quantities": [{"quantity": "the reaction's energy, in eV", "methods_and_checks": ["Plane-wave PAW DFT. rev-vdW-DF2 made the structures and vibrations, from starts that learned potentials proposed, and r²SCAN+rVV10, optB88-vdW and RPBE are single points on those structures. optB88-vdW is close kin to rev-vdW-DF2, so their agreement shows little, and RPBE has no dispersion, so it binds large fragments too weakly. A star marks what is adsorbed. Each fragment is alone in its cell on a clean face, where a film that grows is crowded and rough. Energies are electronic, with no zero-point energy unless they say so. Against 9 binding energies of H, O and small molecules on Ru, Rh and Ir, derived from measurements, the mean absolute error was 0.33 eV (29% of the mean size) in rev-vdW-DF2, 0.49 (43%) in r²SCAN+rVV10, 0.33 (29%) in optB88-vdW and 0.29 (25%) in RPBE. In rev-vdW-DF2, all of them were too strong. RPBE's error is mostly that of NH₃ and two alkanes, which it binds too weakly or not at all. In rev-vdW-DF2, 7 differences between them of over 0.2 eV (0.61 on average) were 25% off, and 100% had the right sign. So rev-vdW-DF2 missed our pass mark (0.2 eV and 25%, with differences under 50% off and 85% right in sign). Trends between faces are barely tested. No measured case had a halogen, a precursor or a large ligand, or was on Mo or a compound."], "members": [{"member": "Ir(100)", "rev-vdW-DF2": -0.23, "r²SCAN+rVV10": -0.16, "optB88-vdW": -0.2, "RPBE": -0.46}, {"member": "Mo(111)", "rev-vdW-DF2": 0.12, "r²SCAN+rVV10": 0.03, "optB88-vdW": 0.32, "RPBE": 0.19}, {"member": "Rh(100)", "rev-vdW-DF2": -0.16, "r²SCAN+rVV10": -0.06, "optB88-vdW": -0.13, "RPBE": -0.44}, {"member": "Rh(211)", "rev-vdW-DF2": -0.74, "r²SCAN+rVV10": -0.96, "optB88-vdW": -0.59, "RPBE": -0.43}, {"member": "W(110)", "rev-vdW-DF2": 0.71, "r²SCAN+rVV10": 0.75, "optB88-vdW": 0.73, "RPBE": 0.6}], "agreement": {"margin": 0.05, "all methods but RPBE": {"on_each_member's_sign": {"agree": 4, "disagree": 0, "too_close_to_tell": 1}, "on_each_pair's_order": {"agree": 10, "disagree": 0}}, "all methods": {"on_each_member's_sign": {"agree": 4, "disagree": 0, "too_close_to_tell": 1}, "on_each_pair's_order": {"agree": 7, "disagree": 0, "too_close_to_tell": 3}}, "r²SCAN+rVV10 against rev-vdW-DF2": {"on_each_member's_sign": {"agree": 4, "disagree": 0, "too_close_to_tell": 1}, "on_each_pair's_order": {"agree": 10, "disagree": 0}, "mean_difference": -0.02, "mean_absolute_difference_as_percent_of_the_mean_size": 26.5, "mean_absolute_difference_in_changes_between_members_as_percent_of_their_mean_size": 24.6}, "optB88-vdW against rev-vdW-DF2": {"on_each_member's_sign": {"agree": 5, "disagree": 0}, "on_each_pair's_order": {"agree": 10, "disagree": 0}, "mean_difference": 0.086, "mean_absolute_difference_as_percent_of_the_mean_size": 21.9, "mean_absolute_difference_in_changes_between_members_as_percent_of_their_mean_size": 14.8}, "RPBE against rev-vdW-DF2": {"on_each_member's_sign": {"agree": 5, "disagree": 0}, "on_each_pair's_order": {"agree": 7, "disagree": 0, "too_close_to_tell": 3}, "mean_difference": -0.048, "mean_absolute_difference_as_percent_of_the_mean_size": 51.0, "mean_absolute_difference_in_changes_between_members_as_percent_of_their_mean_size": 45.5}}}, {"quantity": "the barrier, as the rise from the reactants to the highest of them, the top and the products, in eV", "methods_and_checks": ["Plane-wave PAW DFT. rev-vdW-DF2 made the structures and vibrations, from starts that learned potentials proposed, and r²SCAN+rVV10, optB88-vdW and RPBE are single points on those structures. optB88-vdW is close kin to rev-vdW-DF2, so their agreement shows little, and RPBE has no dispersion, so it binds large fragments too weakly. A star marks what is adsorbed. Each fragment is alone in its cell on a clean face, where a film that grows is crowded and rough. Energies are electronic, with no zero-point energy unless they say so. Against 15 barriers of small molecules on Ru, Rh, Ir and NiAl, derived from measurements (three are those of functionals that match molecular beams, one of them RPBE), the mean absolute error was 0.41 eV (46% of the mean size) in rev-vdW-DF2, 0.50 (55%) in r²SCAN+rVV10, 0.35 (39%) in optB88-vdW and 0.16 (18%) in RPBE. On average rev-vdW-DF2 put the 7 from the gas 0.56 eV (77%) too low, the 5 splittings on the surface 0.29 eV (31%) too low and the 3 recombinations 0.28 eV (22%) too high. In rev-vdW-DF2, 29 differences between them of over 0.2 eV (0.87 on average) were 58% off, and 86% had the right sign. So rev-vdW-DF2 missed our pass mark (0.2 eV and 25%, with differences under 50% off and 85% right in sign). RPBE met it. Trends between faces are barely tested. No measured case had a halogen, a precursor or a large ligand, or was on Mo or a silicide."], "members": [{"member": "Ir(100)", "rev-vdW-DF2": 1.46, "r²SCAN+rVV10": 1.71, "optB88-vdW": 1.46, "RPBE": 1.16}, {"member": "Mo(111)", "rev-vdW-DF2": 1.4, "r²SCAN+rVV10": 1.42, "optB88-vdW": 1.65, "RPBE": 1.55}, {"member": "Rh(100)", "rev-vdW-DF2": 1.57, "r²SCAN+rVV10": 1.74, "optB88-vdW": 1.62, "RPBE": 1.53}, {"member": "Rh(211)", "rev-vdW-DF2": 1.46, "r²SCAN+rVV10": 1.44, "optB88-vdW": 1.54, "RPBE": 1.81}, {"member": "W(110)", "rev-vdW-DF2": 2.08, "r²SCAN+rVV10": 2.23, "optB88-vdW": 2.15, "RPBE": 2.14}], "agreement": {"margin": 0.05, "all methods but RPBE": {"on_each_member's_sign": {"agree": 5, "disagree": 0}, "on_each_pair's_order": {"agree": 5, "disagree": 3, "too_close_to_tell": 2}}, "all methods": {"on_each_member's_sign": {"agree": 5, "disagree": 0}, "on_each_pair's_order": {"agree": 4, "disagree": 4, "too_close_to_tell": 2}}, "r²SCAN+rVV10 against rev-vdW-DF2": {"on_each_member's_sign": {"agree": 5, "disagree": 0}, "on_each_pair's_order": {"agree": 7, "disagree": 0, "too_close_to_tell": 3}, "mean_difference": 0.114, "mean_absolute_difference_as_percent_of_the_mean_size": 7.7, "mean_absolute_difference_in_changes_between_members_as_percent_of_their_mean_size": 46.9}, "optB88-vdW against rev-vdW-DF2": {"on_each_member's_sign": {"agree": 5, "disagree": 0}, "on_each_pair's_order": {"agree": 6, "disagree": 2, "too_close_to_tell": 2}, "mean_difference": 0.09, "mean_absolute_difference_as_percent_of_the_mean_size": 5.6, "mean_absolute_difference_in_changes_between_members_as_percent_of_their_mean_size": 36.1}, "RPBE against rev-vdW-DF2": {"on_each_member's_sign": {"agree": 5, "disagree": 0}, "on_each_pair's_order": {"agree": 6, "disagree": 2, "too_close_to_tell": 2}, "mean_difference": 0.044, "mean_absolute_difference_as_percent_of_the_mean_size": 11.3, "mean_absolute_difference_in_changes_between_members_as_percent_of_their_mean_size": 101.4}}}]}